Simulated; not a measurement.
{"formula": "CdGeAsP", "space_group": "I2_12_12_1", "property": "lattice thermal conductivity", "of": {"temperature_K": 300}, "method": {"name": "the phonons' Boltzmann equation with three-phonon, four-phonon and isotope scattering, and wave-like tunnelling between branches, on forces from r²SCAN", "program": "The DFT code, phono3py 4.13 and FourPhonon 1.3, with our own scripts for the force constants", "known_error": "In our test of r²SCAN near 300 K on 44 crystals that are bonded in three dimensions, it lay typically 13% above single crystals' measured values and 50% above polycrystals', and one in ten was off by a factor of 2."}, "notes": ["As and P are ordered here on sites with like surroundings, over which a real sample may mix them at random. The conductivity is the ordered model's. Scattering by disorder is left out, so the disordered alloy's may be several times lower, above all where it mixes unlike masses.", "The conductivity is a mean over directions, for the perfect lattice as it is at 0 K, whether or not that survives to this temperature.", "The force constants were fitted to the forces in 178 randomly displaced supercells, with Born charges found by perturbation theory with r²SCAN.", "The strongest bonds set the cubic forces' share, which says little of a loosely held atom.", "The carriers' medians are weighted by the heat that each mode carries, and that of the free path needn't be the product of the other two. These medians follow whichever modes still carry the heat, so more scattering can raise them.", "Branches are counted from the lowest at each wavevector.", "The phonons' mesh has 1,210 wavevectors, and a listed mode's share of the heat is that of all its equivalent wavevectors together. The modes nearest Γ also stand for the longer waves that the mesh misses, so their shares, and those of the lowest frequencies, depend on the mesh.", "Tunnelling between branches is in the conductivity, and is left out of the shares of the heat and of the medians.", "The grains' walls are taken to scatter every phonon. The values by axis within one grain have the bulk crystal's tunnelling.", "Wavevectors q are in the reciprocal axes of the conventional cell."], "structure": {"cell": {"a": 5.821, "b": 5.907, "c": 11.077}, "sites": [["Cd", "4c", 0, 0.25, 0.1162], ["Ge", "4c", 0, 0.25, 0.622], ["As", "4a", 0.2748, 0, 0.25], ["P", "4b", 0.25, 0.5369, 0]], "relaxed_in": "r²SCAN", "starting_structure": "a calculated one from the Materials Project"}, "values": {"conductivity_W_per_m_K": 8.3, "conductivity_by_axis_W_per_m_K": {"a": 8.4, "b": 8.6, "c": 7.8}, "isotopically_pure_conductivity_W_per_m_K": 8.4, "conductivity_in_100_nm_grains_W_per_m_K": 3.2, "conductivity_by_axis_within_one_100_nm_grain_W_per_m_K": {"a": 3.3, "b": 3.4, "c": 2.8}, "frequency_below_which_heat_is_carried_in_100_nm_grains_cm-1": {"50%": 50, "90%": 127}, "percent_of_heat_by_the_lowest_three_branches_in_100_nm_grains": 58, "lattice_thermal_diffusivity_mm2_per_s": 5.2, "isochoric_heat_capacity_MJ_per_m3_K": 1.6, "heat_carriers": {"median_free_path_nm": 250, "median_speed_km_per_s": 2.3, "median_lifetime_ps": 85, "percent_of_heat_capacity_that_carries_half_the_heat": 0.37}, "frequency_below_which_heat_is_carried_cm-1": {"50%": 32, "90%": 81}, "percent_of_heat_by_frequency_cm-1": {"0 to 20": 19, "20 to 40": 46, "40 to 60": 17, "60 to 80": 7, "80 to 100": 3, "100 to 120": 2, "120 to 140": 2, "over 140": 3}, "percent_of_heat_by_branch": {"1": 32, "2": 27, "3": 23, "4": 2, "5": 4, "6": 2, "7 to 24": 10}, "modes_that_carry_the_most_heat": [{"branch": 1, "at": "q = (1/11, 1/11, 0)", "equivalent_wavevectors": 4, "frequency_cm-1": 16, "speed_km_per_s": 2.1, "lifetime_ps": 650, "percent_of_heat": 3.9}, {"branch": 3, "at": "q = (1/11, 0, 0)", "equivalent_wavevectors": 2, "frequency_cm-1": 23, "speed_km_per_s": 4.3, "lifetime_ps": 270, "percent_of_heat": 3.9}, {"branch": 3, "at": "q = (0, 0, 1/5)", "equivalent_wavevectors": 2, "frequency_cm-1": 25, "speed_km_per_s": 4.1, "lifetime_ps": 250, "percent_of_heat": 3.8}, {"branch": 3, "at": "q = (0, 1/11, 0)", "equivalent_wavevectors": 2, "frequency_cm-1": 23, "speed_km_per_s": 4.5, "lifetime_ps": 220, "percent_of_heat": 3.3}, {"branch": 3, "at": "q = (1/11, 1/11, 0)", "equivalent_wavevectors": 4, "frequency_cm-1": 35, "speed_km_per_s": 4.5, "lifetime_ps": 120, "percent_of_heat": 3.2}, {"branch": 2, "at": "q = (1/11, 1/11, 1/5)", "equivalent_wavevectors": 8, "frequency_cm-1": 23, "speed_km_per_s": 2.2, "lifetime_ps": 190, "percent_of_heat": 2.4}, {"branch": 2, "at": "q = (0, 1/11, 0)", "equivalent_wavevectors": 2, "frequency_cm-1": 15, "speed_km_per_s": 2.8, "lifetime_ps": 400, "percent_of_heat": 2.4}, {"branch": 2, "at": "q = (0, 0, 1/5)", "equivalent_wavevectors": 2, "frequency_cm-1": 18, "speed_km_per_s": 2.8, "lifetime_ps": 300, "percent_of_heat": 2.1}], "heat_capacity_weighted_anharmonic_linewidth_percent_of_frequency": 1.0, "cubic_forces_at_classical_thermal_displacements_percent_of_harmonic": 18, "four_phonon_percent_of_heat_carrying_phonons_scattering": 12, "tunnelling_percent_of_conductivity": 1}, "ground_state": {"method": "r²SCAN", "program": "dft", "energy_above_hull_meV_per_atom": 6, "magnetic_order": "none"}, "notes_on_the_results": {"notes": ["The conductivity would be 15% higher without four-phonon scattering, and 1% lower in the relaxation-time approximation.", "Our own correction for the longest sound waves, which phono3py's mesh samples poorly, gives 17% of the conductivity.", "By the fitted force constants, the lowest optical mode at Γ is 54 cm⁻¹, with 69% of its kinetic energy on Cd and 16% on As; and the lowest mode of the waves that double the cell, at the zone-boundary point q = (0, 0, 1), is 44 cm⁻¹, with 70% of its kinetic energy on Cd and 29% on As.", "A separate calculation of its harmonic spectrum, by frozen waves, found no imaginary mode at its own wavevectors.", "The remaining notes are on the crystal's structure and ground state.", "At its size, the gap in r²SCAN is typically 20 to 40% too narrow, by our tests, and can be under half the real one."]}, "run_times": {"this_property": ["Drawing of randomly displaced supercells: 1 s on 4 vCPUs (AMD EPYC).", "r²SCAN single point, 96 runs: from 7 s (32 atoms, 12 k-points) to 28 s (40 atoms, 9 k-points) on 16 vCPUs, summing to 20 min.", "r²SCAN single point, 86 runs: from 13 s (24 atoms, 9 k-points) to 32 s (24 atoms, 18 k-points) on 4 vCPUs (AMD EPYC), summing to 31 min.", "r²SCAN DFPT permittivity and Born charges with their ground state (8 atoms, 200 k-points, further k-points of its own for the field's response): 2.4 min on 16 vCPUs (AMD EPYC).", "phono3py and FourPhonon, phonon Boltzmann transport with three-phonon scattering and randomly sampled four-phonon processes, after a fit of force constants to given forces (8 atoms, 1,210 three-phonon q-points): 3.8 min on 16 vCPUs (AMD EPYC).", "Together these used 9.1 vCPU-hours."]}}